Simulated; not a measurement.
{"material": "amorphous Ga₀.₈In₀.₂O₁.₂₉N₀.₁₄ on 4H-SiC", "family": "amorphous insulators on GaN and silicon carbide", "design": {"channel": "4H-SiC", "host": "Ga", "guest": "In", "share": 0.2, "nitrogen": 0.1}, "what": "one periodic stack of amorphous Ga₀.₈In₀.₂O₁.₂₉N₀.₁₄ and 4H-SiC(0001), with two interfaces", "formula": "Ga40In10C120H24N8O75Si120", "method": "Quenched from the melt with the learned potential PET-MAD, and partly relaxed in r²SCAN with the channel's inner planes held. The barriers use this stack's line-up, HSE06 edges for the channel, and dielectric-dependent PBE0 edges for the vibrating glass. The channel is two mirrored halves, whose backs are capped with hydrogen and face each other across a gap.", "check_against_measurements": {"summary": "Barriers for holes were compared with 18 photoemission values from three groups, mostly of simple oxides on GaN. A change of insulator within one group's values was 0.63 eV off, against 1.03 eV for predicting no change, but among the metal oxides alone it was hardly better than predicting no change. Barriers for electrons failed the same check (1.6 eV off, no better than no change), and oxynitrides, the interface's own dipole and the other properties are unchecked.", "properties": {"barrier for holes": {"bar": "missed, with an error in a change of 0.63 eV, where 0.5 was allowed and predicting no change gives 1.03", "least_change_taken_as_resolved": "0.65 eV"}}, "failed": {"barrier for electrons": "an error in a change of 1.63 eV, against a bar of 0.50 and 1.60 for predicting no change"}}, "known_limit": "Against 12 measured cases on GaN and SiC, ten of this method's conduction edges were within about 0.8 eV, as often high as low. MgO's was about 3 eV too low, and that of an oxide of Al and Ti 1.5 eV too high. So a change in the barrier for electrons between insulators was no better than predicting none.", "caveats": ["By our own rule, a cell is partly crystallised if its cations' strongest Bragg peak is over half a perfect crystal's. Glassy ones have 0.15 to 0.4 of it, and some lie between.", "The hybrid's gaps of these glasses can miss those of real films by about 2 eV either way. Silica's is 9.9 eV against a measured 8.9 (Afanas'ev and Stesmans, 2000), and MgO's barriers on GaN are 2.3 eV for holes and 0.1 for electrons, against a measured 1.2 and 2.8 (Supardan and colleagues, 2019)."], "quench_ps": 14.4, "partly_crystallised": false, "strongest_bragg_peak_of_the_cations": 0.195, "barriers_ev": {"electrons": -1.471, "holes": 1.931}, "r2scan_gap_at_one_k_point_ev": 1.468, "largest_force_left_ev_angstrom": 0.114, "structure_from_learned_potential": {"lattice_angstrom": [[9.228, 5.328, 0.0], [-9.228, 5.328, 0.0], [0.0, 0.0, 46.601]], "sites_fractional": [["Si", 0.9993, 0.5034, 0.5885], ["Si", 0.166, 0.8326, 0.5871], ["Si", 0.0008, 0.0021, 0.5858], ["Si", 0.1678, 0.3327, 0.5883], ["Si", 0.332, 0.6679, 0.5889], ["Si", 0.3345, 0.169, 0.5885], ["Si", 0.4963, 0.5044, 0.5902], ["Si", 0.6704, 0.8432, 0.5904], ["Si", 0.5009, 0.0036, 0.5888], ["Si", 0.6623, 0.3324, 0.586], ["Si", 0.8325, 0.6716, 0.5871], ["Si", 0.8336, 0.1735, 0.5872], ["C", 0.1665, 0.6669, 0.5744], ["C", 0.3335, 0.0016, 0.575], ["C", 0.1687, 0.1681, 0.574], ["C", 0.3318, 0.5023, 0.5749], ["C", 0.5001, 0.8356, 0.5761], ["C", 0.4976, 0.3372, 0.5747], ["C", 0.6649, 0.6716, 0.576], ["C", 0.8339, 0.0047, 0.5744], ["C", 0.6647, 0.1678, 0.5735], ["C", 0.8317, 0.5018, 0.5749], ["C", 0.0001, 0.8343, 0.5734], ["C", 0.0024, 0.3384, 0.575], ["Si", 0.1667, 0.6662, 0.534], ["Si", 0.3335, 0.0005, 0.5343], ["Si", 0.1675, 0.1671, 0.5338], ["Si", 0.3331, 0.5005, 0.5345], ["Si", 0.5001, 0.8336, 0.5348], ["Si", 0.499, 0.3341, 0.5342], ["Si", 0.6658, 0.6677, 0.5349], ["Si", 0.8329, 0.0004, 0.5341], ["Si", 0.6659, 0.1663, 0.5336], ["Si", 0.8332, 0.5003, 0.534], ["Si", 0.0001, 0.8334, 0.5335], ["Si", 0.0008, 0.3346, 0.5343], ["C", 0.1667, 0.5, 0.5206], ["C", 0.3333, 0.8333, 0.5206], ["C", 0.1667, 1.0, 0.5206], ["C", 0.3333, 0.3333, 0.5206], ["C", 0.5, 0.6667, 0.5206], ["C", 0.5, 0.1667, 0.5206], ["C", 0.6667, 0.5, 0.5206], ["C", 0.8333, 0.8333, 0.5206], ["C", 0.6667, 1.0, 0.5206], ["C", 0.8333, 0.3333, 0.5206], ["C", 0.0, 0.6667, 0.5206], ["C", 0.0, 0.1667, 0.5206], ["Si", 0.1667, 0.5, 0.48], ["Si", 0.3333, 0.8333, 0.48], ["Si", 0.1667, 1.0, 0.48], ["Si", 0.3333, 0.3333, 0.48], ["Si", 0.5, 0.6667, 0.48], ["Si", 0.5, 0.1667, 0.48], ["Si", 0.6667, 0.5, 0.48], ["Si", 0.8333, 0.8333, 0.48], ["Si", 0.6667, 1.0, 0.48], ["Si", 0.8333, 0.3333, 0.48], ["Si", 0.0, 0.6667, 0.48], ["Si", 0.0, 0.1667, 0.48], ["C", 0.1667, 0.6667, 0.4665], ["C", 0.3333, 0.0, 0.4665], ["C", 0.1667, 0.1667, 0.4665], ["C", 0.3333, 0.5, 0.4665], ["C", 0.5, 0.8333, 0.4665], ["C", 0.5, 0.3333, 0.4665], ["C", 0.6667, 0.6667, 0.4665], ["C", 0.8333, 0.0, 0.4665], ["C", 0.6667, 0.1667, 0.4665], ["C", 0.8333, 0.5, 0.4665], ["C", 0.0, 0.8333, 0.4665], ["C", 0.0, 0.3333, 0.4665], ["Si", 0.1667, 0.6667, 0.426], ["Si", 0.3333, 0.0, 0.426], ["Si", 0.1667, 0.1667, 0.426], ["Si", 0.3333, 0.5, 0.426], ["Si", 0.5, 0.8333, 0.426], ["Si", 0.5, 0.3333, 0.426], ["Si", 0.6667, 0.6667, 0.426], ["Si", 0.8333, 0.0, 0.426], ["Si", 0.6667, 0.1667, 0.426], ["Si", 0.8333, 0.5, 0.426], ["Si", 0.0, 0.8333, 0.426], ["Si", 0.0, 0.3333, 0.426], ["C", 1.0, 0.5, 0.4126], ["C", 0.1667, 0.8333, 0.4126], ["C", 0.0, 0.0, 0.4126], ["C", 0.1667, 0.3333, 0.4126], ["C", 0.3333, 0.6667, 0.4126], ["C", 0.3333, 0.1667, 0.4126], ["C", 0.5, 0.5, 0.4126], ["C", 0.6667, 0.8333, 0.4126], ["C", 0.5, 1.0, 0.4126], ["C", 0.6667, 0.3333, 0.4126], ["C", 0.8333, 0.6667, 0.4126], ["C", 0.8333, 0.1667, 0.4126], ["Si", 1.0, 0.5, 0.3719], ["Si", 0.1667, 0.8333, 0.3719], ["Si", 0.0, 0.0, 0.3719], ["Si", 0.1667, 0.3333, 0.3719], ["Si", 0.3333, 0.6667, 0.3719], ["Si", 0.3333, 0.1667, 0.3719], ["Si", 0.5, 0.5, 0.3719], ["Si", 0.6667, 0.8333, 0.3719], ["Si", 0.5, 1.0, 0.3719], ["Si", 0.6667, 0.3333, 0.3719], ["Si", 0.8333, 0.6667, 0.3719], ["Si", 0.8333, 0.1667, 0.3719], ["C", 0.1667, 0.6667, 0.3584], ["C", 0.3333, 0.0, 0.3584], ["C", 0.1667, 0.1667, 0.3584], ["C", 0.3333, 0.5, 0.3584], ["C", 0.5, 0.8333, 0.3584], ["C", 0.5, 0.3333, 0.3584], ["C", 0.6667, 0.6667, 0.3584], ["C", 0.8333, 0.0, 0.3584], ["C", 0.6667, 0.1667, 0.3584], ["C", 0.8333, 0.5, 0.3584], ["C", 0.0, 0.8333, 0.3584], ["C", 0.0, 0.3333, 0.3584], ["H", 0.1667, 0.6667, 0.3354], ["H", 0.3333, 0.0, 0.3354], ["H", 0.1667, 0.1667, 0.3354], ["H", 0.3333, 0.5, 0.3354], ["H", 0.5, 0.8333, 0.3354], ["H", 0.5, 0.3333, 0.3354], ["H", 0.6667, 0.6667, 0.3354], ["H", 0.8333, 0.0, 0.3354], ["H", 0.6667, 0.1667, 0.3354], ["H", 0.8333, 0.5, 0.3354], ["H", 0.0, 0.8333, 0.3354], ["H", 0.0, 0.3333, 0.3354], ["Si", 0.999, 0.4982, 0.002], ["Si", 0.1622, 0.8269, 0.9981], ["Si", 0.0043, 0.0022, 0.999], ["Si", 0.1648, 0.3322, 0.9997], ["Si", 0.327, 0.6597, 0.9984], ["Si", 0.3352, 0.1659, 0.9988], ["Si", 0.4967, 0.4993, 0.0008], ["Si", 0.6666, 0.8356, 1.0], ["Si", 0.4984, 0.9981, 0.9984], ["Si", 0.6699, 0.3346, 0.0008], ["Si", 0.8319, 0.6663, 0.9996], ["Si", 0.8331, 0.1666, 1.0], ["C", 0.1663, 0.6648, 0.0136], ["C", 0.3308, 0.9967, 0.0119], ["C", 0.1687, 0.167, 0.0128], ["C", 0.3313, 0.4987, 0.0136], ["C", 0.4962, 0.8297, 0.012], ["C", 0.5015, 0.3336, 0.0133], ["C", 0.6647, 0.6668, 0.0131], ["C", 0.8353, 0.0011, 0.0131], ["C", 0.6655, 0.1653, 0.0133], ["C", 0.8334, 0.5011, 0.014], ["C", 0.9995, 0.8331, 0.0129], ["C", 0.9983, 0.331, 0.0139], ["Si", 0.1672, 0.6669, 0.0539], ["Si", 0.3326, 0.9992, 0.0531], ["Si", 0.1669, 0.1663, 0.0536], ["Si", 0.333, 0.5002, 0.054], ["Si", 0.4988, 0.8324, 0.0533], ["Si", 0.5002, 0.3331, 0.054], ["Si", 0.6664, 0.667, 0.0539], ["Si", 0.834, 0.0004, 0.0538], ["Si", 0.6662, 0.1662, 0.0538], ["Si", 0.8333, 0.5005, 0.0543], ["Si", 0.0002, 0.8336, 0.0535], ["Si", 0.9996, 0.3325, 0.0542], ["C", 0.1667, 0.5, 0.0674], ["C", 0.3333, 0.8333, 0.0674], ["C", 0.1667, 1.0, 0.0674], ["C", 0.3333, 0.3333, 0.0674], ["C", 0.5, 0.6667, 0.0674], ["C", 0.5, 0.1667, 0.0674], ["C", 0.6667, 0.5, 0.0674], ["C", 0.8333, 0.8333, 0.0674], ["C", 0.6667, 1.0, 0.0674], ["C", 0.8333, 0.3333, 0.0674], ["C", 0.0, 0.6667, 0.0674], ["C", 0.0, 0.1667, 0.0674], ["Si", 0.1667, 0.5, 0.1081], ["Si", 0.3333, 0.8333, 0.1081], ["Si", 0.1667, 1.0, 0.1081], ["Si", 0.3333, 0.3333, 0.1081], ["Si", 0.5, 0.6667, 0.1081], ["Si", 0.5, 0.1667, 0.1081], ["Si", 0.6667, 0.5, 0.1081], ["Si", 0.8333, 0.8333, 0.1081], ["Si", 0.6667, 1.0, 0.1081], ["Si", 0.8333, 0.3333, 0.1081], ["Si", 0.0, 0.6667, 0.1081], ["Si", 0.0, 0.1667, 0.1081], ["C", 0.1667, 0.6667, 0.1216], ["C", 0.3333, 0.0, 0.1216], ["C", 0.1667, 0.1667, 0.1216], ["C", 0.3333, 0.5, 0.1216], ["C", 0.5, 0.8333, 0.1216], ["C", 0.5, 0.3333, 0.1216], ["C", 0.6667, 0.6667, 0.1216], ["C", 0.8333, 0.0, 0.1216], ["C", 0.6667, 0.1667, 0.1216], ["C", 0.8333, 0.5, 0.1216], ["C", 0.0, 0.8333, 0.1216], ["C", 0.0, 0.3333, 0.1216], ["Si", 0.1667, 0.6667, 0.1621], ["Si", 0.3333, 0.0, 0.1621], ["Si", 0.1667, 0.1667, 0.1621], ["Si", 0.3333, 0.5, 0.1621], ["Si", 0.5, 0.8333, 0.1621], ["Si", 0.5, 0.3333, 0.1621], ["Si", 0.6667, 0.6667, 0.1621], ["Si", 0.8333, 0.0, 0.1621], ["Si", 0.6667, 0.1667, 0.1621], ["Si", 0.8333, 0.5, 0.1621], ["Si", 0.0, 0.8333, 0.1621], ["Si", 0.0, 0.3333, 0.1621], ["C", 1.0, 0.5, 0.1755], ["C", 0.1667, 0.8333, 0.1755], ["C", 0.0, 0.0, 0.1755], ["C", 0.1667, 0.3333, 0.1755], ["C", 0.3333, 0.6667, 0.1755], ["C", 0.3333, 0.1667, 0.1755], ["C", 0.5, 0.5, 0.1755], ["C", 0.6667, 0.8333, 0.1755], ["C", 0.5, 1.0, 0.1755], ["C", 0.6667, 0.3333, 0.1755], ["C", 0.8333, 0.6667, 0.1755], ["C", 0.8333, 0.1667, 0.1755], ["Si", 1.0, 0.5, 0.2161], ["Si", 0.1667, 0.8333, 0.2161], ["Si", 0.0, 0.0, 0.2161], ["Si", 0.1667, 0.3333, 0.2161], ["Si", 0.3333, 0.6667, 0.2161], ["Si", 0.3333, 0.1667, 0.2161], ["Si", 0.5, 0.5, 0.2161], ["Si", 0.6667, 0.8333, 0.2161], ["Si", 0.5, 1.0, 0.2161], ["Si", 0.6667, 0.3333, 0.2161], ["Si", 0.8333, 0.6667, 0.2161], ["Si", 0.8333, 0.1667, 0.2161], ["C", 0.1667, 0.6667, 0.2297], ["C", 0.3333, 0.0, 0.2297], ["C", 0.1667, 0.1667, 0.2297], ["C", 0.3333, 0.5, 0.2297], ["C", 0.5, 0.8333, 0.2297], ["C", 0.5, 0.3333, 0.2297], ["C", 0.6667, 0.6667, 0.2297], ["C", 0.8333, 0.0, 0.2297], ["C", 0.6667, 0.1667, 0.2297], ["C", 0.8333, 0.5, 0.2297], ["C", 0.0, 0.8333, 0.2297], ["C", 0.0, 0.3333, 0.2297], ["H", 0.1667, 0.6667, 0.2526], ["H", 0.3333, 0.0, 0.2526], ["H", 0.1667, 0.1667, 0.2526], ["H", 0.3333, 0.5, 0.2526], ["H", 0.5, 0.8333, 0.2526], ["H", 0.5, 0.3333, 0.2526], ["H", 0.6667, 0.6667, 0.2526], ["H", 0.8333, 0.0, 0.2526], ["H", 0.6667, 0.1667, 0.2526], ["H", 0.8333, 0.5, 0.2526], ["H", 0.0, 0.8333, 0.2526], ["H", 0.0, 0.3333, 0.2526], ["Ga", 0.9382, 0.4494, 0.7458], ["O", 0.1553, 0.8147, 0.6221], ["O", 0.623, 0.8948, 0.9116], ["O", 0.6821, 0.8529, 0.9647], ["Ga", 0.1632, 0.7519, 0.7485], ["Ga", 0.0257, 0.0037, 0.8059], ["Ga", 0.8322, 0.8297, 0.9492], ["O", 0.6534, 0.3258, 0.6213], ["O", 0.6743, 0.9696, 0.8566], ["Ga", 0.9615, 0.9885, 0.6907], ["N", 0.115, 0.9873, 0.6691], ["O", 0.3002, 0.8444, 0.776], ["O", 0.1729, 0.6282, 0.8144], ["O", 0.9941, 0.6322, 0.7704], ["O", 0.8619, 0.0204, 0.8124], ["In", 0.0789, 0.2595, 0.8531], ["O", 0.2609, 0.7847, 0.6744], ["Ga", 0.9859, 0.8223, 0.8592], ["Ga", 0.343, 0.5022, 0.6504], ["Ga", 0.1419, 0.6496, 0.9429], ["O", 0.7179, 0.1991, 0.9189], ["O", 0.3317, 0.9734, 0.8315], ["O", 0.857, 0.5382, 0.7218], ["O", 0.1441, 0.5717, 0.7385], ["O", 0.821, 0.511, 0.8142], ["O", 0.4602, 0.6913, 0.754], ["O", 0.9639, 0.1267, 0.8861], ["O", 0.0026, 0.9974, 0.9635], ["O", 0.6337, 0.2661, 0.7385], ["Ga", 0.5109, 0.3384, 0.9493], ["O", 0.4515, 0.2824, 0.8592], ["O", 0.3779, 0.7693, 0.8631], ["O", 0.4453, 0.0599, 0.6765], ["O", 0.5549, 0.6704, 0.8203], ["In", 0.094, 0.0751, 0.9152], ["O", 0.1799, 0.3205, 0.6229], ["O", 0.4651, 0.9807, 0.735], ["O", 0.0027, 0.9748, 0.7668], ["O", 0.9937, 0.4936, 0.9667], ["O", 0.4813, 0.4863, 0.9649], ["Ga", 0.4413, 0.1351, 0.7453], ["O", 0.6445, 0.3535, 0.6746], ["N", 0.1578, 0.9746, 0.8798], ["O", 0.4549, 0.0247, 0.88], ["O", 0.9695, 0.1333, 0.6661], ["Ga", 0.508, 0.1851, 0.6464], ["O", 0.8936, 0.3041, 0.7174], ["O", 0.5076, 0.9982, 0.9637], ["O", 0.8825, 0.8838, 0.9128], ["O", 0.4847, 0.6726, 0.6749], ["Ga", 0.0144, 0.8364, 0.6418], ["O", 0.4156, 0.5704, 0.91], ["O", 0.041, 0.1172, 0.7199], ["O", 0.6399, 0.1868, 0.8233], ["Ga", 0.2532, 0.8547, 0.8822], ["O", 0.1607, 0.3354, 0.9651], ["N", 0.7116, 0.9938, 0.7546], ["N", 0.1787, 0.1662, 0.8248], ["O", 0.4851, 0.5097, 0.6248], ["Ga", 0.2845, 0.1034, 0.8508], ["O", 0.5064, 0.0178, 0.624], ["In", 0.7593, 0.1296, 0.7933], ["In", 0.4726, 0.8653, 0.6602], ["N", 0.0265, 0.831, 0.8173], ["Ga", 0.886, 0.6826, 0.7934], ["Ga", 0.312, 0.4616, 0.9425], ["Ga", 0.2536, 0.9513, 0.6886], ["Ga", 0.6653, 0.4123, 0.713], ["O", 0.1488, 0.8015, 0.9636], ["O", 0.2959, 0.3257, 0.6714], ["O", 0.3017, 0.6311, 0.9627], ["Ga", 0.2004, 0.8181, 0.8102], ["In", 0.8051, 0.4953, 0.6475], ["O", 0.556, 0.9184, 0.8059], ["Ga", 0.6969, 0.8585, 0.8288], ["In", 0.6906, 0.1068, 0.7184], ["O", 0.2931, 0.432, 0.8585], ["N", 0.8116, 0.813, 0.7099], ["O", 0.3526, 0.179, 0.964], ["In", 0.5881, 0.2364, 0.8908], ["O", 0.3295, 0.1584, 0.716], ["O", 0.3403, 0.17, 0.6244], ["O", 0.3231, 0.6656, 0.6248], ["Ga", 0.1519, 0.0543, 0.7401], ["Ga", 0.6431, 0.3621, 0.8302], ["O", 0.6787, 0.3462, 0.9648], ["O", 0.5255, 0.3864, 0.8015], ["Ga", 0.1534, 0.6376, 0.6491], ["Ga", 0.277, 0.5262, 0.7527], ["Ga", 0.8187, 0.8977, 0.7503], ["O", 0.9827, 0.4852, 0.9151], ["O", 0.9224, 0.3473, 0.7811], ["Ga", 0.4372, 0.7501, 0.9009], ["O", 0.8129, 0.8242, 0.8576], ["N", 0.5505, 0.4972, 0.7212], ["Ga", 0.1702, 0.1637, 0.646], ["O", 0.7446, 0.4088, 0.8671], ["O", 0.0073, 0.9976, 0.6208], ["Ga", 0.9403, 0.4924, 0.8764], ["O", 0.6778, 0.0036, 0.6783], ["O", 0.9936, 0.5154, 0.6242], ["N", 0.1287, 0.8672, 0.723], ["O", 0.2409, 0.3881, 0.7263], ["Ga", 0.9794, 0.4776, 0.8117], ["O", 0.0484, 0.6907, 0.8693], ["O", 0.8222, 0.6688, 0.9647], ["O", 0.8287, 0.1738, 0.9642], ["Ga", 0.6587, 0.0261, 0.9414], ["Ga", 0.7944, 0.0464, 0.6461], ["Ga", 0.3693, 0.3472, 0.7082], ["O", 0.7612, 0.7236, 0.7733], ["Ga", 0.3244, 0.2811, 0.7979], ["Ga", 0.4986, 0.8782, 0.766], ["O", 0.3103, 0.4482, 0.7868], ["Ga", 0.3982, 0.3987, 0.8878], ["O", 0.2727, 0.7569, 0.9138], ["O", 0.2525, 0.2936, 0.915], ["In", 0.5472, 0.5756, 0.7796], ["Ga", 0.6091, 0.6734, 0.7017], ["In", 0.3436, 0.609, 0.8328], ["O", 0.3043, 0.1425, 0.7698], ["In", 0.0712, 0.3193, 0.6963], ["Ga", 0.8516, 0.3471, 0.9423], ["O", 0.1707, 0.4901, 0.6671], ["O", 0.5394, 0.3803, 0.9118], ["O", 0.8322, 0.1897, 0.6215], ["O", 0.9618, 0.677, 0.67], ["Ga", 0.9399, 0.7254, 0.7084], ["O", 0.8431, 0.6831, 0.6225], ["O", 0.9868, 0.3924, 0.8469], ["Ga", 0.5195, 0.9947, 0.8426], ["O", 0.681, 0.8726, 0.6254], ["Ga", 0.7876, 0.9473, 0.8855]]}, "structure_after_r2scan": {"lattice_angstrom": [[9.228, 5.328, 0.0], [-9.228, 5.328, 0.0], [0.0, 0.0, 46.601]], "sites_fractional": [["Si", 0.0002, 0.5015, 0.5882], ["Si", 0.1666, 0.8308, 0.5872], ["Si", 0.001, 0.0002, 0.5862], ["Si", 0.1684, 0.3309, 0.5883], ["Si", 0.3325, 0.666, 0.5885], ["Si", 0.335, 0.167, 0.5884], ["Si", 0.4969, 0.5021, 0.5901], ["Si", 0.6701, 0.8412, 0.5903], ["Si", 0.5013, 0.0018, 0.5884], ["Si", 0.6623, 0.331, 0.5861], ["Si", 0.8326, 0.6697, 0.5875], ["Si", 0.8341, 0.1719, 0.5875], ["C", 0.1671, 0.6656, 0.5744], ["C", 0.3337, 0.9999, 0.575], ["C", 0.1685, 0.1661, 0.5742], ["C", 0.3322, 0.5006, 0.5749], ["C", 0.5003, 0.8339, 0.576], ["C", 0.4979, 0.3355, 0.5747], ["C", 0.6655, 0.6701, 0.5762], ["C", 0.8345, 0.0033, 0.5747], ["C", 0.6656, 0.1667, 0.5737], ["C", 0.8321, 0.5004, 0.5751], ["C", 0.0002, 0.8328, 0.5738], ["C", 0.0027, 0.3364, 0.5751], ["Si", 0.1668, 0.6659, 0.534], ["Si", 0.3335, 0.0001, 0.5342], ["Si", 0.1674, 0.1667, 0.5339], ["Si", 0.3331, 0.5001, 0.5344], ["Si", 0.5002, 0.8332, 0.5347], ["Si", 0.499, 0.3338, 0.5342], ["Si", 0.666, 0.6674, 0.5348], ["Si", 0.833, 0.0002, 0.5342], ["Si", 0.6661, 0.1661, 0.5337], ["Si", 0.8332, 0.5, 0.5341], ["Si", 1.0, 0.8331, 0.5336], ["Si", 0.0009, 0.3342, 0.5343], ["C", 0.1667, 0.5, 0.5206], ["C", 0.3333, 0.8333, 0.5206], ["C", 0.1667, 1.0, 0.5206], ["C", 0.3333, 0.3333, 0.5206], ["C", 0.5, 0.6667, 0.5206], ["C", 0.5, 0.1667, 0.5206], ["C", 0.6667, 0.5, 0.5206], ["C", 0.8333, 0.8333, 0.5206], ["C", 0.6667, 1.0, 0.5206], ["C", 0.8333, 0.3333, 0.5206], ["C", 0.0, 0.6667, 0.5206], ["C", 0.0, 0.1667, 0.5206], ["Si", 0.1667, 0.5, 0.48], ["Si", 0.3333, 0.8333, 0.48], ["Si", 0.1667, 1.0, 0.48], ["Si", 0.3333, 0.3333, 0.48], ["Si", 0.5, 0.6667, 0.48], ["Si", 0.5, 0.1667, 0.48], ["Si", 0.6667, 0.5, 0.48], ["Si", 0.8333, 0.8333, 0.48], ["Si", 0.6667, 1.0, 0.48], ["Si", 0.8333, 0.3333, 0.48], ["Si", 0.0, 0.6667, 0.48], ["Si", 0.0, 0.1667, 0.48], ["C", 0.1667, 0.6667, 0.4665], ["C", 0.3333, 0.0, 0.4665], ["C", 0.1667, 0.1667, 0.4665], ["C", 0.3333, 0.5, 0.4665], ["C", 0.5, 0.8333, 0.4665], ["C", 0.5, 0.3333, 0.4665], ["C", 0.6667, 0.6667, 0.4665], ["C", 0.8333, 0.0, 0.4665], ["C", 0.6667, 0.1667, 0.4665], ["C", 0.8333, 0.5, 0.4665], ["C", 0.0, 0.8333, 0.4665], ["C", 0.0, 0.3333, 0.4665], ["Si", 0.1667, 0.6667, 0.426], ["Si", 0.3333, 0.0, 0.426], ["Si", 0.1667, 0.1667, 0.426], ["Si", 0.3333, 0.5, 0.426], ["Si", 0.5, 0.8333, 0.426], ["Si", 0.5, 0.3333, 0.426], ["Si", 0.6667, 0.6667, 0.426], ["Si", 0.8333, 0.0, 0.426], ["Si", 0.6667, 0.1667, 0.426], ["Si", 0.8333, 0.5, 0.426], ["Si", 0.0, 0.8333, 0.426], ["Si", 0.0, 0.3333, 0.426], ["C", 1.0, 0.5, 0.4126], ["C", 0.1667, 0.8333, 0.4126], ["C", 0.0, 0.0, 0.4126], ["C", 0.1667, 0.3333, 0.4126], ["C", 0.3333, 0.6667, 0.4126], ["C", 0.3333, 0.1667, 0.4126], ["C", 0.5, 0.5, 0.4126], ["C", 0.6667, 0.8333, 0.4126], ["C", 0.5, 1.0, 0.4126], ["C", 0.6667, 0.3333, 0.4126], ["C", 0.8333, 0.6667, 0.4126], ["C", 0.8333, 0.1667, 0.4126], ["Si", 1.0, 0.5, 0.3719], ["Si", 0.1667, 0.8333, 0.3719], ["Si", 0.0, 0.0, 0.3719], ["Si", 0.1667, 0.3333, 0.3719], ["Si", 0.3333, 0.6667, 0.3719], ["Si", 0.3333, 0.1667, 0.3719], ["Si", 0.5, 0.5, 0.3719], ["Si", 0.6667, 0.8333, 0.3719], ["Si", 0.5, 1.0, 0.3719], ["Si", 0.6667, 0.3333, 0.3719], ["Si", 0.8333, 0.6667, 0.3719], ["Si", 0.8333, 0.1667, 0.3719], ["C", 0.1667, 0.6667, 0.3584], ["C", 0.3333, 0.0, 0.3584], ["C", 0.1667, 0.1667, 0.3584], ["C", 0.3333, 0.5, 0.3584], ["C", 0.5, 0.8333, 0.3584], ["C", 0.5, 0.3333, 0.3584], ["C", 0.6667, 0.6667, 0.3584], ["C", 0.8333, 0.0, 0.3584], ["C", 0.6667, 0.1667, 0.3584], ["C", 0.8333, 0.5, 0.3584], ["C", 0.0, 0.8333, 0.3584], ["C", 0.0, 0.3333, 0.3584], ["H", 0.1667, 0.6667, 0.3354], ["H", 0.3333, 0.0, 0.3354], ["H", 0.1667, 0.1667, 0.3354], ["H", 0.3333, 0.5, 0.3354], ["H", 0.5, 0.8333, 0.3354], ["H", 0.5, 0.3333, 0.3354], ["H", 0.6667, 0.6667, 0.3354], ["H", 0.8333, 0.0, 0.3354], ["H", 0.6667, 0.1667, 0.3354], ["H", 0.8333, 0.5, 0.3354], ["H", 0.0, 0.8333, 0.3354], ["H", 0.0, 0.3333, 0.3354], ["Si", 0.9993, 0.4982, 0.0023], ["Si", 0.1628, 0.8272, 0.9984], ["Si", 0.0043, 0.0014, 0.9994], ["Si", 0.1647, 0.3316, 0.9999], ["Si", 0.3283, 0.6597, 0.999], ["Si", 0.3351, 0.1651, 0.999], ["Si", 0.4971, 0.4988, 0.0012], ["Si", 0.6673, 0.8351, 0.0003], ["Si", 0.499, 0.9978, 0.9986], ["Si", 0.6704, 0.3339, 0.0011], ["Si", 0.832, 0.6655, 0.9999], ["Si", 0.8338, 0.1664, 0.0006], ["C", 0.1667, 0.6648, 0.0137], ["C", 0.3314, 0.9966, 0.012], ["C", 0.1688, 0.1665, 0.0128], ["C", 0.3316, 0.498, 0.0138], ["C", 0.497, 0.8297, 0.0122], ["C", 0.5017, 0.3331, 0.0134], ["C", 0.6649, 0.6662, 0.0133], ["C", 0.8358, 0.0008, 0.0133], ["C", 0.6659, 0.1648, 0.0135], ["C", 0.8337, 0.5006, 0.0141], ["C", 0.9998, 0.8326, 0.013], ["C", 0.999, 0.3312, 0.0141], ["Si", 0.1672, 0.6668, 0.054], ["Si", 0.3326, 0.9991, 0.0532], ["Si", 0.167, 0.1662, 0.0536], ["Si", 0.3329, 0.4999, 0.0541], ["Si", 0.4989, 0.8322, 0.0534], ["Si", 0.5002, 0.333, 0.054], ["Si", 0.6663, 0.6667, 0.0539], ["Si", 0.8341, 0.0003, 0.0539], ["Si", 0.6662, 0.1661, 0.0539], ["Si", 0.8333, 0.5004, 0.0544], ["Si", 0.0002, 0.8334, 0.0536], ["Si", 0.9997, 0.3325, 0.0543], ["C", 0.1667, 0.5, 0.0674], ["C", 0.3333, 0.8333, 0.0674], ["C", 0.1667, 1.0, 0.0674], ["C", 0.3333, 0.3333, 0.0674], ["C", 0.5, 0.6667, 0.0674], ["C", 0.5, 0.1667, 0.0674], ["C", 0.6667, 0.5, 0.0674], ["C", 0.8333, 0.8333, 0.0674], ["C", 0.6667, 1.0, 0.0674], ["C", 0.8333, 0.3333, 0.0674], ["C", 0.0, 0.6667, 0.0674], ["C", 0.0, 0.1667, 0.0674], ["Si", 0.1667, 0.5, 0.1081], ["Si", 0.3333, 0.8333, 0.1081], ["Si", 0.1667, 1.0, 0.1081], ["Si", 0.3333, 0.3333, 0.1081], ["Si", 0.5, 0.6667, 0.1081], ["Si", 0.5, 0.1667, 0.1081], ["Si", 0.6667, 0.5, 0.1081], ["Si", 0.8333, 0.8333, 0.1081], ["Si", 0.6667, 1.0, 0.1081], ["Si", 0.8333, 0.3333, 0.1081], ["Si", 0.0, 0.6667, 0.1081], ["Si", 0.0, 0.1667, 0.1081], ["C", 0.1667, 0.6667, 0.1216], ["C", 0.3333, 0.0, 0.1216], ["C", 0.1667, 0.1667, 0.1216], ["C", 0.3333, 0.5, 0.1216], ["C", 0.5, 0.8333, 0.1216], ["C", 0.5, 0.3333, 0.1216], ["C", 0.6667, 0.6667, 0.1216], ["C", 0.8333, 0.0, 0.1216], ["C", 0.6667, 0.1667, 0.1216], ["C", 0.8333, 0.5, 0.1216], ["C", 0.0, 0.8333, 0.1216], ["C", 0.0, 0.3333, 0.1216], ["Si", 0.1667, 0.6667, 0.1621], ["Si", 0.3333, 0.0, 0.1621], ["Si", 0.1667, 0.1667, 0.1621], ["Si", 0.3333, 0.5, 0.1621], ["Si", 0.5, 0.8333, 0.1621], ["Si", 0.5, 0.3333, 0.1621], ["Si", 0.6667, 0.6667, 0.1621], ["Si", 0.8333, 0.0, 0.1621], ["Si", 0.6667, 0.1667, 0.1621], ["Si", 0.8333, 0.5, 0.1621], ["Si", 0.0, 0.8333, 0.1621], ["Si", 0.0, 0.3333, 0.1621], ["C", 1.0, 0.5, 0.1755], ["C", 0.1667, 0.8333, 0.1755], ["C", 0.0, 0.0, 0.1755], ["C", 0.1667, 0.3333, 0.1755], ["C", 0.3333, 0.6667, 0.1755], ["C", 0.3333, 0.1667, 0.1755], ["C", 0.5, 0.5, 0.1755], ["C", 0.6667, 0.8333, 0.1755], ["C", 0.5, 1.0, 0.1755], ["C", 0.6667, 0.3333, 0.1755], ["C", 0.8333, 0.6667, 0.1755], ["C", 0.8333, 0.1667, 0.1755], ["Si", 1.0, 0.5, 0.2161], ["Si", 0.1667, 0.8333, 0.2161], ["Si", 0.0, 0.0, 0.2161], ["Si", 0.1667, 0.3333, 0.2161], ["Si", 0.3333, 0.6667, 0.2161], ["Si", 0.3333, 0.1667, 0.2161], ["Si", 0.5, 0.5, 0.2161], ["Si", 0.6667, 0.8333, 0.2161], ["Si", 0.5, 1.0, 0.2161], ["Si", 0.6667, 0.3333, 0.2161], ["Si", 0.8333, 0.6667, 0.2161], ["Si", 0.8333, 0.1667, 0.2161], ["C", 0.1667, 0.6667, 0.2297], ["C", 0.3333, 0.0, 0.2297], ["C", 0.1667, 0.1667, 0.2297], ["C", 0.3333, 0.5, 0.2297], ["C", 0.5, 0.8333, 0.2297], ["C", 0.5, 0.3333, 0.2297], ["C", 0.6667, 0.6667, 0.2297], ["C", 0.8333, 0.0, 0.2297], ["C", 0.6667, 0.1667, 0.2297], ["C", 0.8333, 0.5, 0.2297], ["C", 0.0, 0.8333, 0.2297], ["C", 0.0, 0.3333, 0.2297], ["H", 0.1667, 0.6667, 0.2526], ["H", 0.3333, 0.0, 0.2526], ["H", 0.1667, 0.1667, 0.2526], ["H", 0.3333, 0.5, 0.2526], ["H", 0.5, 0.8333, 0.2526], ["H", 0.5, 0.3333, 0.2526], ["H", 0.6667, 0.6667, 0.2526], ["H", 0.8333, 0.0, 0.2526], ["H", 0.6667, 0.1667, 0.2526], ["H", 0.8333, 0.5, 0.2526], ["H", 0.0, 0.8333, 0.2526], ["H", 0.0, 0.3333, 0.2526], ["Ga", 0.9506, 0.4459, 0.7464], ["O", 0.1566, 0.8119, 0.6223], ["O", 0.629, 0.8967, 0.9124], ["O", 0.684, 0.8526, 0.9649], ["Ga", 0.1743, 0.7494, 0.7493], ["Ga", 0.0341, 0.0021, 0.8062], ["Ga", 0.8328, 0.8274, 0.9497], ["O", 0.6518, 0.3239, 0.6214], ["O", 0.6824, 0.9732, 0.8576], ["Ga", 0.9692, 0.9853, 0.6911], ["N", 0.1193, 0.9816, 0.6692], ["O", 0.31, 0.8417, 0.7771], ["O", 0.1806, 0.6308, 0.8165], ["O", 0.0071, 0.6329, 0.772], ["O", 0.8727, 0.0228, 0.8132], ["In", 0.082, 0.2538, 0.8532], ["O", 0.2683, 0.7807, 0.6739], ["Ga", 0.9932, 0.823, 0.8603], ["Ga", 0.3414, 0.4935, 0.6494], ["Ga", 0.1467, 0.6511, 0.9442], ["O", 0.722, 0.1989, 0.9194], ["O", 0.3422, 0.9775, 0.8315], ["O", 0.8692, 0.5362, 0.7235], ["O", 0.156, 0.5686, 0.74], ["O", 0.8307, 0.5128, 0.815], ["O", 0.4702, 0.688, 0.7569], ["O", 0.9712, 0.1268, 0.8872], ["O", 0.0026, 0.9957, 0.9637], ["O", 0.6434, 0.2627, 0.739], ["Ga", 0.5128, 0.3379, 0.9501], ["O", 0.4557, 0.2814, 0.8609], ["O", 0.3833, 0.7712, 0.8651], ["O", 0.4498, 0.0568, 0.6765], ["O", 0.5577, 0.6721, 0.8245], ["In", 0.0994, 0.0741, 0.9169], ["O", 0.1823, 0.3183, 0.6231], ["O", 0.4742, 0.978, 0.7359], ["O", 0.0099, 0.9665, 0.7672], ["O", 0.995, 0.4949, 0.9669], ["O", 0.4814, 0.4848, 0.9652], ["Ga", 0.4503, 0.1331, 0.7451], ["O", 0.6664, 0.3395, 0.6752], ["N", 0.1649, 0.9746, 0.881], ["O", 0.4611, 0.0281, 0.8803], ["O", 0.9723, 0.1281, 0.6669], ["Ga", 0.5112, 0.1759, 0.6457], ["O", 0.9054, 0.2984, 0.7189], ["O", 0.5088, 0.9975, 0.9638], ["O", 0.8865, 0.8822, 0.9135], ["O", 0.4892, 0.6664, 0.6744], ["Ga", 0.0162, 0.8315, 0.6418], ["O", 0.4184, 0.5706, 0.9108], ["O", 0.0489, 0.1125, 0.7206], ["O", 0.65, 0.1878, 0.8235], ["Ga", 0.2598, 0.856, 0.8839], ["O", 0.1604, 0.335, 0.9652], ["N", 0.7206, 0.9906, 0.7548], ["N", 0.1861, 0.1633, 0.8254], ["O", 0.4866, 0.5052, 0.6248], ["Ga", 0.2918, 0.1026, 0.8519], ["O", 0.5071, 0.0134, 0.6238], ["In", 0.7694, 0.1292, 0.7931], ["In", 0.4793, 0.8564, 0.6586], ["N", 0.0349, 0.8309, 0.8184], ["Ga", 0.8963, 0.6836, 0.794], ["Ga", 0.3137, 0.4612, 0.9434], ["Ga", 0.2589, 0.9444, 0.688], ["Ga", 0.6807, 0.4073, 0.7125], ["O", 0.1507, 0.8032, 0.9639], ["O", 0.2928, 0.3175, 0.6715], ["O", 0.3032, 0.6303, 0.9633], ["Ga", 0.2092, 0.8203, 0.8109], ["In", 0.8099, 0.49, 0.6469], ["O", 0.5687, 0.921, 0.8066], ["Ga", 0.7053, 0.8626, 0.83], ["In", 0.6977, 0.1025, 0.7182], ["O", 0.2945, 0.4272, 0.8599], ["N", 0.8205, 0.8084, 0.7102], ["O", 0.3525, 0.1779, 0.964], ["In", 0.5938, 0.2393, 0.8918], ["O", 0.3376, 0.1558, 0.7165], ["O", 0.3405, 0.165, 0.6245], ["O", 0.3251, 0.662, 0.6246], ["Ga", 0.1606, 0.0493, 0.7402], ["Ga", 0.6551, 0.3626, 0.8308], ["O", 0.6796, 0.3445, 0.9651], ["O", 0.5328, 0.3859, 0.8036], ["Ga", 0.1574, 0.6337, 0.6487], ["Ga", 0.2905, 0.5221, 0.7527], ["Ga", 0.8255, 0.8919, 0.7503], ["O", 0.9886, 0.4824, 0.9152], ["O", 0.9318, 0.3468, 0.782], ["Ga", 0.4428, 0.7516, 0.9027], ["O", 0.8212, 0.8271, 0.8583], ["N", 0.5649, 0.4917, 0.7167], ["Ga", 0.172, 0.157, 0.6454], ["O", 0.7519, 0.4085, 0.8676], ["O", 0.0088, 0.9951, 0.6213], ["Ga", 0.9477, 0.4916, 0.8769], ["O", 0.6812, 0.9968, 0.6785], ["O", 0.9973, 0.5123, 0.6242], ["N", 0.1386, 0.8627, 0.7233], ["O", 0.2555, 0.3866, 0.7262], ["Ga", 0.9891, 0.4799, 0.8121], ["O", 0.0535, 0.6906, 0.8708], ["O", 0.822, 0.6666, 0.965], ["O", 0.8314, 0.1735, 0.9647], ["Ga", 0.6628, 0.027, 0.9425], ["Ga", 0.7994, 0.0439, 0.6462], ["Ga", 0.3804, 0.3437, 0.7069], ["O", 0.7657, 0.7217, 0.7754], ["Ga", 0.332, 0.2755, 0.7983], ["Ga", 0.508, 0.8766, 0.7668], ["O", 0.3174, 0.4405, 0.7871], ["Ga", 0.4029, 0.3982, 0.8889], ["O", 0.2795, 0.7601, 0.9154], ["O", 0.2581, 0.2924, 0.916], ["In", 0.5532, 0.5793, 0.7847], ["Ga", 0.6212, 0.6675, 0.6991], ["In", 0.3442, 0.6079, 0.8361], ["O", 0.3141, 0.1381, 0.7704], ["In", 0.0821, 0.3155, 0.6966], ["Ga", 0.8565, 0.3467, 0.9427], ["O", 0.1743, 0.4874, 0.6675], ["O", 0.5456, 0.3831, 0.9127], ["O", 0.8335, 0.1867, 0.622], ["O", 0.9652, 0.6717, 0.6703], ["Ga", 0.9493, 0.721, 0.7087], ["O", 0.8431, 0.6792, 0.6231], ["O", 0.9959, 0.393, 0.8473], ["Ga", 0.5293, 0.9995, 0.8433], ["O", 0.6793, 0.8701, 0.6257], ["Ga", 0.7941, 0.9483, 0.8867]]}, "definitions": "The barrier for holes is the channel's valence edge less the insulator's, and that for electrons is the insulator's conduction edge less the channel's. By our own rule, the glass's valence edge passes over one filled level for every 20 anions, which in oxides usually puts it 0.2 to 0.7 eV under the highest, and with nitrogen can put it further. Its conduction edge passes over up to as many empty levels that are spread over fewer than ten atoms.", "run_times": ["r²SCAN and HSE06 on the channel's crystal (8 atoms): 8 s on 16 vCPUs (Intel Xeon).", "melt, quench and vibrations of the glass with PET-MAD, 6 runs (124 atoms): 2,770 to 3,298 s each on 4 vCPUs (AMD EPYC).", "r²SCAN relaxation of the glass in the DFT code, 6 runs (124 atoms): 160 to 546 s each on 16 vCPUs (AMD EPYC, Intel Xeon).", "levels of the glass in the DFT code, once with HSE06 and twice with dielectric-dependent PBE0, 6 runs (124 atoms): 528 to 2,396 s each on 16 vCPUs (AMD EPYC, Intel Xeon).", "melt and quench of the insulator on the channel with PET-MAD, 10 runs (301 atoms): 838 to 1,819 s each on 16 vCPUs (AMD EPYC, Intel Xeon).", "r²SCAN relaxation of the stack in the DFT code, 10 runs (397 atoms): 209 to 415 s each on 16 vCPUs (AMD EPYC, Intel Xeon)."]}